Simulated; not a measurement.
{"formula": "ThOSe", "space_group": "P4/nmm", "property": "the gap's shift by zero-point motion and by warming, and its slope", "method": {"name": "the gap with temperature, starting from the crystal as relaxed in r²SCAN", "program": "VASP 6.6.1; our DFT code; the learned potential PET-MAD; the learned potential PET-OMat", "settings": {"functional": "r2SCAN"}, "run_in": "r²SCAN", "by_quantity": ["band gap: r²SCAN's gap plus its shift to 300 K, by r²SCAN's harmonic phonons, and in part a learned potential's expansion of a structure that it relaxed and DFT didn't", "slope of the gap with temperature, zero-point shift of the gap: r²SCAN's harmonic phonons, and in part a learned potential's expansion of a structure that it relaxed and DFT didn't"], "in_general": "Second-order perturbation theory (Allen, Heine and Cardona, non-adiabatic) shifts the ground state's band edges by PBEsol's or r²SCAN's harmonic phonons, corrected for long polar waves. Thermal expansion comes from a learned potential, which relaxes the crystal itself, and its effect from the ground state's method. Anharmonicity, spin–orbit coupling and excitons are omitted. PBE's zero-point shifts mostly lie within 25% of measured ones (Miglio and others, 2020), and slopes are usually too gentle. A run that names no functional takes r²SCAN where the tool allows that for the crystal, and otherwise PBEsol. In our tests on 15 crystals, r²SCAN's zero-point shifts were 40% over measured ones at the median. PBEsol's shifts are ABINIT's or Quantum ESPRESSO 7.5's, with our own pseudopotentials. r²SCAN's are VASP's, from displaced supercells. Our scripts join the sums and work out α, the expansion, supercells' force constants and, outside ABINIT, the longest waves.", "caveats": ["r²SCAN puts the empty f bands of Th too low, so its conduction edge may have more f character than the real one, and shift differently."]}, "caution": "Some of these results are doubtful; see the notes after them.", "values": {"zero-point_shift_of_the_gap_with_r²SCAN's_phonons_in_meV": -80, "shift_of_the_gap_at_300_K_from_the_static_crystal's_with_r²SCAN's_phonons_in_meV": -77, "change_of_the_gap_with_temperature_near_300_K_with_r²SCAN's_phonons_in_meV/K": -0.04, "change_of_the_gap_with_temperature_near_300_K_at_a_fixed_lattice_with_r²SCAN's_phonons_in_meV/K": -0.168, "zero-point_shift_of_the_gap_at_a_fixed_lattice_with_r²SCAN's_phonons_in_meV": -99, "shift_of_the_gap_at_300_K_at_a_fixed_lattice_with_r²SCAN's_phonons_in_meV": -125, "band_gap_at_300_K_with_r²SCAN's_phonons_in_eV": 1.15, "Fröhlich_coupling_α_of_the_more_strongly_coupled_carrier_with_r²SCAN's_phonons": 1.2}, "structure": {"origin_choice": 2, "cell": {"a": 4.038, "c": 7.071}, "sites": [["Th", "2c", 0.25, 0.25, 0.1876], ["O", "2a", 0.75, 0.25, 0], ["Se", "2c", 0.25, 0.25, 0.6384]], "relaxed_in": "r²SCAN", "starting_structure": "a measured one from the Crystallography Open Database"}, "notes_on_the_results": {"notes": ["The gap with temperature, by the non-adiabatic theory of Allen, Heine and Cardona in VASP, with r²SCAN's electrons and harmonic phonons in the ground state's own cell. Between the ground state's band edges this calculation has a gap of 1.23 eV.", "At a fixed lattice, zero-point motion moves the valence edge (at Γ) by +52 meV and the conduction edge (at Γ) by −47, and so the gap by −99. At 300 K these are +71, −54 and −125 meV.", "For comparison, the long-range field of polar phonons alone would bind a hole by 49 meV (α = 1.2, with ⟨√m⟩² = 0.48 electron masses), and an electron by 52 meV (α = 1.2, with ⟨√m⟩² = 0.53 electron masses). That is Fröhlich's αħω, with ε∞ = 7.5, ε₀ = 24.5 and a mean polar phonon of 42 meV. The Born charges and ε∞ are by perturbation theory in our DFT code, with r²SCAN.", "The phonons' mean energy is 26 meV. The atoms' root mean square displacements along one axis at 0 and 300 K are, in pm: O 5.5 and 7.6; Se 4.0 and 7.6; Th 2.7 and 6.4.", "The thermal expansion is by the quasi-harmonic approximation to first order, in the learned potential PET-MAD, on a structure that the potential relaxed and DFT didn't. Put on the ground state's own cell, it changes the volume by +0.51% at 0 K and +1.28% at 300 K, by which temperature it has changed a by +0.28% and c by +0.71%. In r²SCAN that moves the gap by +19 and +47 meV, with a slope of +0.128 meV/K near 300 K. A second learned potential, PET-OMat, gives its own expansion, likewise of a structure that it relaxed, by which the gap in r²SCAN moves by +18 and +44 meV, with a slope of +0.118 meV/K. Such potentials' expansions are typically 10 to 20% off measurement, and they often err on which axis expands more.", "In all, the gap lies −80 meV from the static crystal's at 0 K, and −77 meV at 300 K. Near 300 K it changes by −0.040 meV/K: −0.168 by vibrations and +0.128 by expansion. With r²SCAN's static gap of 1.23 eV, that leaves 1.15 eV at 300 K.", "The phonons were calculated in one supercell, of 96 atoms and with one wave vector for its electrons, and interpolated to a mesh of 24×24×14, with a correction for longer polar waves. Halving that mesh moves the shifts at 0 and 300 K by 13 and 5 meV, and the slope by 0.04 meV/K. The sum's broadening, of 20 meV, makes the polar phonons' part of the slope a tenth or two too steep. r²SCAN puts the empty f bands of Th too low, so its conduction edge may have more f character than the real one, and shift differently. Spin–orbit coupling is left out, which with Th can change an edge and its shift."], "on_the_method": {"caveats": ["A second learned potential, PET-OMat, gives its own expansion, likewise of a structure that it relaxed, by which the gap in r²SCAN moves by +18 and +44 meV, with a slope of +0.118 meV/K. Such potentials' expansions are typically 10 to 20% off measurement, and they often err on which axis expands more."]}}, "run_times": {"this_calculation": ["Our DFT code, r²SCAN single point, 8 runs (6 atoms): from 5 s to 15 s (both of those: 384 k-points) on 4 vCPUs, summing to 70 s.", "Our DFT code, r²SCAN DFPT permittivity and Born charges with their ground state (6 atoms, 192 k-points, further k-points of its own for the field's response): 30 s on 4 vCPUs (AMD EPYC).", "The learned potential PET-MAD, relaxation, and quasi-harmonic phonons in supercells (6-atom unit cell): 1.8 min on 4 vCPUs (AMD EPYC).", "Our DFT code, r²SCAN single point with band energies, 7 runs (6 atoms, 72 k-points, bands at 42 k-points): 4 to 9 s each on 4 vCPUs, summing to 43 s.", "The learned potential PET-OMat, relaxation, and quasi-harmonic phonons in supercells (6-atom unit cell): 84 s on 4 vCPUs (AMD EPYC)."]}}